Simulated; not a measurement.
{"formula": "Sr7Zr(BO3)6", "space_group": "R-3", "property": "point defect", "of": {"defect": "Cr on Zr's site"}, "method": {"name": "HSE06 supercell at one k-point, with the atoms held where r²SCAN left them after a search in PBEsol, and corrected for its size", "program": "VASP 6.6.1, with our DFT code for the band gap and the permittivities, and pydefect 0.10.1 for the correction", "known_error": "Twelve levels of V to Ni in five semiconductors, none an oxide or halide, lay 0.2 eV too near the valence band on average and up to 0.75."}, "notes": ["Charges from +2 to −2 were calculated, in a supercell of 64 atoms whose images lie 9.6 Å apart. There, at one mean-value k-point, away from Γ, VASP relaxed 25 defect structures with PBEsol, and then, with r²SCAN, the best at each charge that the defect held. A relaxation stops, often at its first step in the second functional, once it is predicted to gain under 4 meV more in the first or 8 meV in the second, and that gain is counted. One that runs out of steps may have up to 50 meV left. The size correction (after Kumagai and Oba) uses a static permittivity of 10.5 to 11.0 by axis.", "VASP then ran HSE06 on five of the defect's structures and on the perfect cell, with the atoms held. Those are the states that were stable in r²SCAN or might become so, with any other spin that lay lowest in PBEsol but that neither of the two could hold, and the hybrid hasn't tested any other charge. The valence-band top is the perfect cell's highest level, moved by r²SCAN's step from its k-point to the true top, and the gap of 5.9 eV is HSE06's by our DFT code.", "Only the nearest neighbours are listed, so longer bonds may be left out.", "The remaining notes are on the crystal's structure and ground state.", "The gap in r²SCAN is typically 20 to 30% too narrow, by our tests."], "caution": "Some of these results are doubtful; see the notes after them.", "values": {"host_band_gap_eV": 5.86, "stable_charges": [1, 0, -1, -2], "transition_levels": [{"charges": "+1/0", "above_valence_band_eV": 0.12, "below_conduction_band_eV": 5.74}, {"charges": "0/-1", "above_valence_band_eV": 1.42, "below_conduction_band_eV": 4.45}, {"charges": "-1/-2", "above_valence_band_eV": 4.83, "below_conduction_band_eV": 1.03}]}, "structure": {"cell": {"a": 12.511, "c": 9.448}, "sites": [["Sr", "3a", 0, 0, 0], ["Sr", "18f", 0.0415, 0.4618, 0.3177], ["Zr", "3b", 0, 0, 0.5], ["B", "18f", 0.055, 0.1997, 0.2426], ["O", "18f", 0.0093, 0.7441, 0.7973], ["O", "18f", 0.0423, 0.1575, 0.3837], ["O", "18f", 0.0501, 0.8678, 0.1564]], "relaxed_in": "r²SCAN", "starting_structure": "a calculated one from the Materials Cloud three-dimensional crystals database, as copied in the data set Massive Atomic Diversity"}, "ground_state": {"method": "r²SCAN", "program": "our DFT code", "energy_above_hull_meV_per_atom": 0, "magnetic_order": "none"}, "notes_on_the_results": {"notes": ["As the Fermi level rises through the gap, the defect's charge goes from +1 to 0, then −1, then −2. (+1/0) lies 0.12 eV above the valence-band top and 5.74 eV below the conduction-band bottom. (0/−1) lies 1.42 eV above the valence-band top and 4.45 eV below the conduction-band bottom. (−1/−2) lies 4.83 eV above the valence-band top and 1.03 eV below the conduction-band bottom.", "Counting from the valence-band top, the study from r²SCAN's energies, in the same gap, has (+2/+1) at 0.25 eV; (+1/0) at 0.90 eV; (0/−1) at 1.86 eV; (−1/−2) at 5.15 eV.", "At a charge of +1, with one unpaired electron and 73% of the atoms' spin on one Cr, it has 6 O at 1.90 Å, where Zr had 6 O at 2.08 Å. At a charge of 0, with two unpaired electrons and 92% of the atoms' spin on one Cr, it has 6 O at 1.91 to 1.98 Å, where Zr had 6 O at 2.08 Å. At a charge of −1, with three unpaired electrons and 99% of the atoms' spin on one Cr, it has 6 O at 2.02 Å, where Zr had 6 O at 2.08 Å. At a charge of −2, with four unpaired electrons and 98% of the atoms' spin on one Cr, it has 6 O at 2.06 to 2.50 Å, where Zr had 6 O at 2.08 Å.", "At a charge of +2 at least one starting structure didn't settle, or rearranged the whole cell, and is left out. Where Cr has a partly filled d or f shell, its levels are less sure, since its structures and spins come from semilocal functionals, and a hybrid too can misplace such a shell.", "In the study in r²SCAN, the last hole at a charge of +1 is bound hardly more deeply, if at all, than one that traps itself in the perfect crystal, which gains 1.04 eV with its self-interaction avoided. So it may belong or pass to the host, and that charge may not be stable. In the study in r²SCAN, the last electron at a charge of −2 is bound hardly more deeply, if at all, than one that traps itself in the perfect crystal, which gains 1.13 eV with its self-interaction avoided. So it may belong or pass to the host, and that charge may not be stable. HSE06 often makes so wide a gap too narrow, by a few tenths of an eV or, in the widest, by over 2 eV, so levels may lie further from one edge or both than is given, and one just inside the true gap may be missed."]}, "run_times": {"this_property": ["Our DFT code, r²SCAN single point (32 atoms, 3×3×3 k-mesh): 14 s on 4 vCPUs (AMD EPYC).", "Our DFT code, HSE06 single point with band energies (32 atoms, 3×3×3 k-mesh, bands at 1 k-point): 97 s on 16 vCPUs (AMD EPYC).", "Our DFT code, r²SCAN single point with band energies (32 atoms, 54 k-points, bands at 4 k-points): 9 s on 16 vCPUs (AMD EPYC).", "Our DFT code, r²SCAN DFPT Γ-point phonons, permittivity and Born charges with their ground state (32 atoms, 3×3×3 k-mesh, further k-points of its own for the field's response): 60 s on 16 vCPUs (AMD EPYC).", "pydefect, finite-size charge corrections, 25 runs: 1 to 3 s each on 4 vCPUs, summing to 56 s.", "Its runs, timed or not, include those on the perfect crystal, and the semilocal search for the defect's structures."]}}